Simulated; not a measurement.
{"formula": "Co5V2O8(OH)4", "space_group": "C2/m", "property": "Bader charges", "method": {"name": "r²SCAN+U (U = 2.3 eV on Co and 1 eV on V), with Bader's analysis of the density", "program": "our DFT code", "known_error": "In our tests on over 100 crystals, our DFT code's and VASP's mean charges of an element differed by 0.01 e in the median, and by about 0.3 e at most, in perchlorates, where our DFT code's match a calculation with all the electrons."}, "notes": ["Sites are numbered by element in the order of the structure's list, and are given only where an element's atoms differ by 0.05 e or more.", "A Bader charge is not an oxidation state: in a salt it's usually smaller, and in an alloy it also counts how the atoms share the space.", "Our own script averages the atoms' charges, and gives any maximum of the density on a bond between two like atoms of a non-metal or metalloid to those atoms.", "The remaining notes are on the crystal's structure and ground state.", "In our tests on oxides, the gap in r²SCAN with a U missed measured ones by 0.5 eV on average, and was about as often too wide as too narrow.", "r²SCAN+U can choose the wrong magnetic order, or give one to a crystal that really has none."], "caution": "The crystal's structure or ground state is in some doubt; see the notes after the results.", "structure": {"cell": {"a": 9.56, "b": 9.162, "c": 5.198, "beta": 98.53}, "sites": [["Co", "2a", 0, 0, 0], ["Co", "4g", 0, 0.3455, 0], ["Co", "4h", 0, 0.179, 0.5], ["V", "4i", 0.311, 0, 0.4462], ["O", "4i", 0.1256, 0, 0.3815], ["O", "4i", 0.3765, 0, 0.1549], ["O", "8j", 0.1051, 0.1735, 0.8632], ["O", "8j", 0.1304, 0.3491, 0.3736], ["H", "8j", 0.2058, 0.1693, 0.8596]], "relaxed_in": "r²SCAN+U (U = 2.3 eV on Co and 1 eV on V)", "starting_structure": "a guess, made by putting other elements into another crystal's structure, and relaxing or resizing it with learned potentials"}, "values": {"mean_charges_e": {"Co": 1.45, "V": 2.28, "O": -1.18, "H": 0.6}, "charges_of_unlike_sites_e": {"O1": -1.18, "O2": -1.14, "O3": -1.27, "O4": -1.12}, "mean_basin_volumes_Å3": {"Co": 9.0, "V": 7.5, "O": 13.1, "H": 2.0}}, "ground_state": {"method": "r²SCAN+U", "program": "our DFT code", "energy_above_hull_meV_per_atom": 0, "magnetic_order": "ferrimagnetic", "kind_of_order_is_decided_in_this_method": false}, "notes_on_the_results": {"notes": ["The remaining notes are on the crystal's structure and ground state.", "The magnetic order is undecided, since the lowest states are too close to rank with confidence.", "The gap depends on the order: in r²SCAN+U and on the same k-points, another state, with opposed spins and no net moment, has a gap that is 0.05 eV wider."]}, "run_times": {"this_property": ["Our DFT code, r²SCAN+U single point with Bader charges (23 atoms, 192 k-points, spin-polarised): 6.0 min on 16 vCPUs (Intel Xeon)."]}}